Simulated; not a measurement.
{"formula": "La2MgAg4Sn3", "space_group": "P-4m2", "property": "Bader charges", "method": {"name": "r²SCAN, with Bader's analysis of the density", "program": "our DFT code", "known_error": "In our tests on over 100 crystals, our DFT code's and VASP's mean charges of an element differed by 0.01 e in the median, and by about 0.3 e at most, in perchlorates, where our DFT code's match a calculation with all the electrons."}, "notes": ["Sites are numbered by element in the order of the structure's list, and are given only where an element's atoms differ by 0.05 e or more.", "A Bader charge is not an oxidation state: in a salt it's usually smaller, and in an alloy it also counts how the atoms share the space.", "Our own script averages the atoms' charges, and gives any maximum of the density on a bond between two like atoms of a non-metal or metalloid to those atoms.", "Electrons between the atoms, as in an electride, count as an atom's unless the density has a maximum there.", "The values leave out spin–orbit coupling."], "values": {"mean_charges_e": {"La": 1.54, "Mg": 1.46, "Ag": -0.81, "Sn": -0.43}, "charges_of_unlike_sites_e": {"Ag1": -0.43, "Ag2": -0.41, "Ag3": -1.2, "Sn1": -0.52, "Sn2": -0.38}, "mean_basin_volumes_Å3": {"La": 25.0, "Mg": 7.8, "Ag": 25.4, "Sn": 27.6}}, "structure": {"cell": {"a": 4.533, "c": 11.786}, "sites": [["La", "2g", 0, 0.5, 0.2621], ["Mg", "1a", 0, 0, 0], ["Ag", "1c", 0.5, 0.5, 0.5], ["Ag", "1d", 0, 0, 0.5], ["Ag", "2g", 0, 0.5, 0.8641], ["Sn", "1b", 0.5, 0.5, 0], ["Sn", "2g", 0, 0.5, 0.6381]], "relaxed_in": "r²SCAN", "starting_structure": "a calculated one from the Alexandria database"}, "ground_state": {"method": "r²SCAN", "program": "our DFT code", "energy_above_hull_meV_per_atom": 51, "magnetic_order": "none"}, "run_times": {"this_property": ["Our DFT code, r²SCAN single point with Bader charges (10 atoms, 384 k-points): 47 s on 4 vCPUs (AMD EPYC)."]}}